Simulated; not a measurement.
{"formula": "LaZn2Al3", "space_group": "P6/mmm", "property": "Bader charges", "method": {"name": "r²SCAN, with Bader's analysis of the density", "program": "our DFT code", "known_error": "In our tests on over 100 crystals, our DFT code's and VASP's mean charges of an element differed by 0.01 e in the median, and by about 0.3 e at most, in perchlorates, where our DFT code's match a calculation with all the electrons."}, "notes": ["A Bader charge is not an oxidation state: in a salt it's usually smaller, and in an alloy it also counts how the atoms share the space.", "Our own script averages the atoms' charges, and gives any maximum of the density on a bond between two like atoms of a non-metal or metalloid to those atoms.", "Electrons between the atoms, as in an electride, count as an atom's unless the density has a maximum there."], "structure": {"cell": {"a": 5.611, "c": 4.184}, "sites": [["La", "1a", 0, 0, 0], ["Zn", "2c", "1/3", "2/3", 0], ["Al", "3g", 0.5, 0, 0.5]], "relaxed_in": "r²SCAN", "starting_structure": "a calculated one from the Alexandria database"}, "values": {"mean_charges_e": {"La": 1.35, "Zn": -1.14, "Al": 0.31}, "mean_basin_volumes_Å3": {"La": 23.4, "Zn": 20.6, "Al": 16.5}}, "ground_state": {"method": "r²SCAN", "program": "our DFT code", "energy_above_hull_meV_per_atom": 58, "magnetic_order": "none"}, "run_times": {"this_property": ["Our DFT code, r²SCAN single point with Bader charges (6 atoms, 972 k-points): 12 s on 4 vCPUs (AMD EPYC)."]}}